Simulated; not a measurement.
{"formula": "Li6MgBr2Cl6", "space_group": "Fm-3m", "property": "orbital make-up of the electronic states", "method": {"name": "r²SCAN, with Löwdin's projections of the states", "program": "our DFT code", "known_error": "In our tests on 61 crystals, our DFT code and VASP agreed within 0.05 eV on a centre and 1 point on a share nine times in ten, but another choice of orbitals often changes a share by 10 to 60% of itself, and typically moves a centre by 0.1 eV, or by 0.3 for an early metal's d and 0.7 for a metal's p."}, "notes": ["Our DFT code projects the states on free atoms' orbitals, made orthogonal by Löwdin's method, and our own script averages over energy, so counts and shares are approximate.", "A shell's centre is the mean energy of the middle 80% of its filled states, over all its element's atoms, and its marks are the means around their 10% and 90% points. Its count includes its share of the bonds, so a formally empty shell has one too.", "Energies are from the valence-band top, and states are counted down to −17 eV. A shell may have gaps between its marks, so its centre is a mean and needn't be a level. Weight in a distant band can pull a mark far out, and the centre too.", "The shares of the highest filled and the lowest empty state are means over any states that are degenerate with them. Those within 0.3 eV can differ, since a flatter band nearby can outweigh that state.", "These states are calculated without spin–orbit coupling, which would split Br 4p.", "The remaining notes are on the crystal's structure and ground state.", "The gap of a halide in r²SCAN is typically 25 to 35% too narrow, by our tests."], "caution": "Some of these results are doubtful; see the notes after them.", "structure": {"cell": {"a": 10.496}, "sites": [["Li", "24d", 0, 0.25, 0.25], ["Mg", "4a", 0, 0, 0], ["Br", "8c", 0.25, 0.25, 0.25], ["Cl", "24e", 0.2387, 0, 0]], "relaxed_in": "r²SCAN", "starting_structure": "a calculated one, made by putting other elements into a structure from the Materials Project or the Crystallography Open Database and relaxing it with the learned potential PET-OMat"}, "values": {"filled_shells": {"Br 4p": {"electrons_per_atom": 5.7, "centre_eV": -1.07, "lower_mark_eV": -2.5, "upper_mark_eV": -0.1}, "Cl 3p": {"electrons_per_atom": 5.8, "centre_eV": -1.33, "lower_mark_eV": -2.6, "upper_mark_eV": -0.3}}, "shares_within_0.3_eV_of_the_valence_band_top_percent": {"Cl 3p": 54, "Br 4p": 45, "the rest": 1}, "shares_within_0.3_eV_of_the_conduction_band_bottom_percent": {"Cl 3p": 5, "the rest": 95}, "shares_of_the_highest_filled_state_percent": {"Cl 3p": 63, "Br 4p": 36, "the rest": 1}, "shares_of_the_lowest_empty_state_percent": {"Cl 3p": 3, "the rest": 97}}, "ground_state": {"method": "r²SCAN", "program": "our DFT code", "energy_above_hull_meV_per_atom": 12, "magnetic_order": "none"}, "notes_on_the_results": {"notes": ["The rest of the states lies in shells that aren't named, such as most elements' outer s, or in no orbital, as between the atoms. At the conduction-band bottom it is so large that the named shells are a poor description. Most metals' empty p shells aren't projected on, so their neighbours' counts and shares take in part of that weight."]}, "run_times": {"this_property": ["Our DFT code, r²SCAN single point with density of states (15 atoms, 4×4×4 k-mesh, 9×9×9 k-mesh for the density of states): 8 s on 16 vCPUs (Intel Xeon)."]}}